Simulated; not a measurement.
{"formula": "La3Zr7Ir4", "space_group": "C2/m", "property": "orbital make-up of the electronic states", "method": {"name": "r²SCAN, with Löwdin's projections of the states", "program": "our DFT code", "known_error": "In our tests on 61 crystals, our DFT code and VASP agreed within 0.05 eV on a centre and 1 point on a share nine times in ten, but another choice of orbitals often changes a share by 10 to 60% of itself, and typically moves a centre by 0.1 eV, or by 0.3 for an early metal's d and 0.7 for a metal's p."}, "notes": ["Our DFT code projects the states on free atoms' orbitals, made orthogonal by Löwdin's method, and our own script averages over energy, so counts and shares are approximate.", "A shell's centre is the mean energy of the middle 80% of its filled states, over all its element's atoms, and its marks are the means around their 10% and 90% points. Its count includes its share of the bonds, so a formally empty shell has one too.", "Energies are from the Fermi level, and states are counted down to −12 eV, or −17 for La 5d and Zr 4d. A shell may have gaps between its marks, so its centre is a mean and needn't be a level. Weight in a distant band can pull a mark far out, and the centre too.", "Densities of states are of both spins, and are converged to about 5%, except beside narrow peaks and in dips. Those at the Fermi level are averaged over about 0.1 eV, so beside a steep edge they take in its tail.", "The rest of the states lies in shells that aren't named, such as most elements' outer s, or in no orbital, as between the atoms. Most metals' empty p shells aren't projected on, so their neighbours' counts and shares take in part of that weight.", "The d shell of La is wide enough to take in part of the neighbours' states, so its weight in the filled states and at the Fermi level can be too high.", "The f shell of La is empty in the free atom, so its count is mixed in from other states, and its weight in the filled states and at the Fermi level depends much on the projection.", "These states are calculated without spin–orbit coupling, which would split Ir 5d."], "values": {"filled_shells": {"La 5d": {"electrons_per_atom": 2.3, "centre_eV": -1.91, "lower_mark_eV": -4.1, "upper_mark_eV": -0.3}, "La 4f": {"electrons_per_atom": 0.2, "centre_eV": -1.63, "lower_mark_eV": -3.5, "upper_mark_eV": -0.2}, "Zr 4d": {"electrons_per_atom": 3.0, "centre_eV": -1.96, "lower_mark_eV": -4.0, "upper_mark_eV": -0.3}, "Ir 5d": {"electrons_per_atom": 7.9, "centre_eV": -3.08, "lower_mark_eV": -3.7, "upper_mark_eV": -2.1}}, "states_at_the_fermi_level_per_eV_per_atom": 0.9, "mean_states_per_eV_per_atom_in_ranges_from_the_fermi_level": {"−1.5 to 0 eV": 0.89, "−0.3 to 0 eV": 0.85, "0 to 0.3 eV": 1.01, "0 to 1.5 eV": 1.05}, "shares_at_the_fermi_level_percent": {"Zr 4d": 54, "La 5d": 21, "Ir 5d": 8, "La 4f": 2, "the rest": 15}, "states_at_the_fermi_level_per_eV_per_atom_of_its_element": {"La 5d": 0.87, "La 4f": 0.094, "Zr 4d": 0.97, "Ir 5d": 0.25}}, "structure": {"cell": {"a": 17.165, "b": 4.565, "c": 10.422, "beta": 126.64}, "sites": [["La", "2a", 0, 0, 0], ["La", "4i", 0.3092, 0, 0.3107], ["Zr", "2c", 0, 0, 0.5], ["Zr", "4i", 0.1627, 0, 0.425], ["Zr", "4i", 0.3057, 0, 0.9608], ["Zr", "4i", 0.4958, 0, 0.7078], ["Ir", "4i", 0.1151, 0, 0.8508], ["Ir", "4i", 0.3378, 0, 0.7113]], "relaxed_in": "r²SCAN", "starting_structure": "a calculated one from the Alexandria database"}, "ground_state": {"method": "r²SCAN", "program": "our DFT code", "energy_above_hull_meV_per_atom": 83, "magnetic_order": "none"}, "notes_on_the_results": {"notes": ["Within 1.5 eV of the Fermi level the density of states, per eV and atom and averaged over about 0.1 eV, is highest (1.32) at the upper end of that range. Within 1.5 eV of the Fermi level it is lowest (0.64) at the lower end of that range."]}, "run_times": {"this_property": ["Our DFT code, r²SCAN single point with density of states (14 atoms, 9×9×9 k-mesh, 16×16×16 k-mesh for the density of states): 12 min on 16 vCPUs (Intel Xeon)."]}}